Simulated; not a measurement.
{"formula": "CuMgVO4", "space_group": "Cmcm", "property": "point defect", "of": {"defect": "Mo on V's site"}, "method": {"name": "r²SCAN supercell at one k-point, searched from several starting structures in PBEsol, relaxed in VASP, given its energies by single points in our DFT code, corrected for its size, and set against HSE06's band edges", "program": "VASP 6.6.1 for the supercells' structures, with our DFT code for their energies, our DFT code for the band edges and the permittivity, and pydefect 0.10.1 for the correction", "known_error": "Twenty donors' levels were 0.15 eV from measured ones on average, but the seven deeper than 0.1 eV were 0.4 off and the worst 1.4; formation energies were 0.5 eV off for Schottky and Frenkel pairs, nearly all in halides, and a like calculation of neutral oxygen vacancies was 0.8 eV off. All those tests but the oxygen vacancies' had VASP's energies for the supercells, and not our DFT code's. The cells weren't relaxed again in our DFT code, which would usually change the energies only slightly. A capture's relaxation and emission peak are more sensitive to that."}, "notes": ["Charges from +1 to −1 were calculated, in a supercell of 84 atoms whose images lie 9.6 Å apart. There, at one mean-value k-point, away from Γ, VASP relaxed nine defect structures with PBEsol, and then, with r²SCAN, the best at each charge that the defect held. A relaxation stops, often at its first step in the second functional, once it is predicted to gain under 4 meV more in the first or 8 meV in the second, and that gain is counted. One that runs out of steps may have up to 50 meV left. The size correction (after Kumagai and Oba) uses a static permittivity of 9.6 to 16.5 by axis.", "The remaining notes are on the crystal's structure and ground state.", "r²SCAN binds monovalent Cu in oxides too weakly against divalent Cu and the metal, by about 0.1 eV for each Cu atom in our test against measurement. So it makes Cu₂O unstable against CuO and Cu, though the real one is stable.", "r²SCAN puts Cu's and Ag's filled d levels too high, so such a compound's gap is typically 0.8 to 1.5 eV too narrow, and can close."], "caution": "Some of these results are doubtful; see the notes after them.", "structure": {"cell": {"a": 5.7, "b": 8.624, "c": 6.246}, "sites": [["Cu", "4c", 0, 0.3362, 0.25], ["Mg", "4a", 0, 0, 0], ["V", "4c", 0, 0.6436, 0.25], ["O", "8f", 0, 0.2412, 0.5299], ["O", "8g", 0.2479, 0.0231, 0.25]], "relaxed_in": "r²SCAN", "starting_structure": "a calculated one from the Materials Project"}, "values": {"host_band_gap_eV": 2.64, "stable_charges": [1, 0], "further_charges_may_be_stable": true, "transition_levels": [{"charges": "+1/0", "above_valence_band_eV": 1.74, "below_conduction_band_eV": 0.9, "kind": "electron localised at the defect"}], "formation_energy_with_fermi_level_at_valence_band_top_eV": {"+1": -0.11, "0": 1.63, "-1": 5.12}, "formation_energy_with_fermi_level_in_mid_gap_eV": 1.21, "growth_for_these_energies": {"favours_the_defect": "most", "chemical_potentials_from_elements_at_0_K_eV": {"Mo": -3.86, "V": -4.99}, "in_equilibrium_with": ["the phases into which the crystal would decompose, in its place", "elemental Cu", "solid CuO from the Materials Project", "solid Mg₂V₂O₇ from the Materials Project", "solid MgMoO₄ from the Materials Project"]}, "unpaired_electrons": {"+1": 0, "0": 1}, "capture_of_a_carrier": {"charge_before": 0, "captures": "hole", "zero_phonon_line_eV": 1.74, "relaxation_energy_eV": 0.52, "mean_phonon_energy_meV": 70, "huang_rhys_factor": 7.5, "classical_barrier_to_nonradiative_capture_eV": 0.71, "emission_peak_if_radiative_eV": 1.22, "emission_width_at_300_K_eV": 0.48}}, "ground_state": {"method": "r²SCAN", "program": "our DFT code", "energy_above_hull_meV_per_atom": 19, "magnetic_order": "none"}, "notes_on_the_results": {"notes": ["Aligned by the mean electrostatic potential, HSE06's valence-band top lies 0.94 eV below r²SCAN's, and its conduction-band bottom 0.35 eV above r²SCAN's, whose gap is 1.35 eV with the supercell's settings. Unless it is said below, a deep level stays put while those edges move, so its depth changes by that edge's shift.", "The formation energies and levels are from single points in our DFT code with r²SCAN, at the same k-point, on the structures that VASP relaxed: the perfect cell's and the defect's at charges of +1, 0 and −1, and also as the trapped electron distorts it. The elements' energies are our DFT code's too, as the chemical potentials are. The structures, the spins, the orbitals that decide which states count and the relaxation that follows a capture are VASP's. So are r²SCAN's own gap and band edges above, and the energy by which the perfect crystal traps a carrier, which therefore compares only roughly with the energies here.", "At the level (+1/0) the electron is localised on a single Mo (one with 4 O neighbours). Its energy is taken from the orbital that it fills, in the distorted cell with that orbital empty, since r²SCAN would spread it out, and moves with the conduction-band bottom from r²SCAN to HSE06. It isn't known whether the defect can turn negative, since no starting structure put a second electron into the first one's distortion.", "At a charge of +1, it has 4 O at 1.76 to 1.81 Å, where V had 4 O at 1.70 to 1.77 Å. At a charge of 0 the defect has the localised electron. 60% of its orbital is on one Mo, with 14% in all on two O nearby. The Mo's 4 bonds to O, of 1.76 to 1.81 Å, lengthen by between 0.04 and 0.08 Å. Farther out, one Cu at 2.91 Å moves most, by 0.15 Å.", "These energies put the crystal 19 meV per atom above its competing phases of other formulas, which is within the functional's error, so it is taken as level with them, which narrows the chemical potentials' range or fixes them.", "At a charge of 0 the defect can capture a hole from the valence-band top, which frees 1.74 eV. The atoms then move, by 1.9 amu^½ Å in mass-weighted distance, and give 0.52 eV to phonons, so the emission peaks at 1.22 eV. Of that relaxation, 0.20 eV is the correction for the cell's size, mostly for the ions' polarisation beyond it. The motion and its forces are only those within the cell. By the forces that set off that motion, the phonons' mean energy is 70 meV, and so the Huang–Rhys factor is 7.5. That makes the band 0.45 eV wide at half its height in the cold, and 0.48 eV at 300 K. The two states' parabolas cross 0.71 eV up, which is the classical barrier to capture without light. Any error in HSE06's gap passes into these energies. Stiff modes rule the phonons' mean energy, so the Huang–Rhys factor is a lower bound. This isn't the light of a transition within Mo's own d or f shells, which wasn't calculated. The hole is taken from its band's edge, though by this method it first traps itself in this crystal, by 0.19 eV, which would lower the zero-phonon line by as much. In our tests in GaN, this method's emission peaks were 0.15 to 0.9 eV too low.", "Where Mo has a partly filled d or f shell, its levels are less sure, since r²SCAN misplaces such a shell. At a charge of −1 the extra electrons spread widely from each of the search's usual starting structures that settled in PBEsol, whose conduction band lies too low. A DX centre isn't ruled out.", "By this method an electron also traps itself in the perfect crystal, by 0.24 eV, so no more than the rest of its depth binds it to the defect.", "O₂ is taken as no richer than at 1000 K and 1 bar, and all else is at 0 K. With the Fermi level less than 0.11 eV above the valence-band top its energy is below zero, so it would form until it had pushed the Fermi level back.", "At a charge of −1, where it isn't stable, the last carriers may be the band's own, which only so small a cell holds near the defect. Only the nearest neighbours are listed, so longer bonds may be left out. In such a compound of V, HSE06's gap may be too wide as well as too narrow, and the levels' depths err with it. The edges' error also passes into the formation energies of charged states, and of those with a shallow or localised carrier."]}, "run_times": {"this_property": ["Our DFT code, r²SCAN single point (14 atoms, 60 k-points): 9 s on 4 vCPUs (AMD EPYC).", "Our DFT code, HSE06 single point with band energies (14 atoms, 180 k-points, bands at 3 k-points): 1.7 min on 16 vCPUs (AMD EPYC).", "Our DFT code, r²SCAN single point with band energies (14 atoms, 180 k-points, bands at 4 k-points): 14 s on 4 vCPUs (AMD EPYC).", "Our DFT code, r²SCAN DFPT Γ-point phonons, permittivity and Born charges with their ground state (14 atoms, 128 k-points, further k-points of its own for the field's response): 36 s on 16 vCPUs (AMD EPYC).", "pydefect, finite-size charge corrections, 15 runs: 2 to 4 s each on 4 vCPUs (AMD EPYC), summing to 40 s.", "Our DFT code, r²SCAN single point, 5 runs (84 atoms, 1 k-point): from 24 s (charged cell) to 1.8 min (spin-polarised) on 4 vCPUs (Intel Xeon), summing to 4.9 min.", "Our DFT code, r²SCAN single point with band energies (14 atoms, 180 k-points, bands at 16 k-points): 26 s on 4 vCPUs (Intel Xeon).", "Its runs, timed or not, include those on the perfect crystal, and any on an element, but not those behind its hull of competing phases."]}}